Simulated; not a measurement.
{"formula": "FrLaNb2O7", "space_group": "P4/mmm", "property": "spin–orbit splittings at the band edges", "method": {"name": "r²SCAN with spin–orbit coupling", "program": "dft", "known_error": "In our tests on 11 semiconductors with no atom heavier than tellurium, r²SCAN's split-off energies were typically 5% under the measured ones (in Carrier and Wei, arXiv:cond-mat/0403409), while its gaps are usually too narrow, and its spin splittings have had only one test against measurement (Sakano et al., arXiv:1205.3005)."}, "notes": ["The bands, and so the gap, were made self-consistent with spin–orbit coupling, with no atom moved.", "The crystal has an inversion, which with time reversal keeps every level twofold, so no band's spins are split.", "The remaining notes are on the crystal's structure and ground state.", "Nearly all the compounds of Fr from which the hull is built are copies of like elements' compounds, so a missing competing phase is likelier than usual.", "The gap in r²SCAN is typically 20 to 30% too narrow, by our tests."], "values": {"r²SCAN_gap_without_the_coupling_eV": 2.07, "r²SCAN_gap_with_the_coupling_eV": 2.07, "valence_top_at": "M", "conduction_bottom_at": "Γ", "valence_spin_splitting_meV": 0, "valence_spin_splitting_coefficient_α_eV_Å": 0, "conduction_spin_splitting_meV": 0, "conduction_spin_splitting_coefficient_α_eV_Å": 0}, "structure": {"cell": {"a": 3.912, "c": 11.456}, "sites": [["Fr", "1a", 0, 0, 0], ["La", "1b", 0, 0, 0.5], ["Nb", "2h", 0.5, 0.5, 0.303], ["O", "1d", 0.5, 0.5, 0.5], ["O", "2h", 0.5, 0.5, 0.1482], ["O", "4i", 0, 0.5, 0.3392]], "relaxed_in": "r²SCAN", "starting_structure": "a guess, made by putting other elements into another crystal's structure, with its cell estimated from like compounds, by learned potentials and a fit to DFT's volumes"}, "ground_state": {"method": "r²SCAN", "program": "dft", "energy_above_hull_meV_per_atom": 10, "magnetic_order": "none"}, "notes_on_the_results": {"notes": ["Without the coupling, neither edge is a threefold level that lies clear of the other bands, so no split-off energy is given."]}, "run_times": {"this_property": ["r²SCAN+SOC single point with band energies (11 atoms, 50 k-points, with a search for the band edges over many further k-points): 1.8 min on 16 vCPUs (Intel Xeon)."]}}